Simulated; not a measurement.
{"formula": "C10H12FeN6O2PdS4", "space_group": "P-1", "property": "band gap", "method": {"name": "HSE06, without phonons or spin–orbit coupling", "program": "dft", "known_error": "In our tests on 44 magnetic insulators of 3d metals, HSE06 missed the measured gap, mostly an edge of absorption, by 0.7 eV on average, and was usually too wide."}, "notes": ["Whether the gap is direct is judged in the zone of the magnetic cell, which is twice as large as the crystal's primitive cell and folds its bands.", "HSE06 can hold up moments and open a false gap in a compound that is really a metal, as many with one d electron or a mixed valence are.", "The remaining notes are on the crystal's structure and ground state.", "r²SCAN+rVV10 can choose the wrong magnetic order, or give one to a crystal that really has none."], "values": {"band_gap_eV": 1.39, "gap_type": "direct", "least_direct_gap_eV": 1.39}, "structure": {"cell": {"a": 7.306, "b": 7.803, "c": 8.214, "alpha": 90.89, "beta": 92.73, "gamma": 69.87}, "sites": [["Fe", "1a", 0, 0, 0], ["Pd", "1h", 0.5, 0.5, 0.5], ["C", "2i", 0.0147, 0.4263, 0.3509], ["C", "2i", 0.0167, 0.3245, 0.4888], ["C", "2i", 0.2853, 0.8932, 0.3241], ["C", "2i", 0.3004, 0.1841, 0.9176], ["C", "2i", 0.3597, 0.6885, 0.8396], ["O", "2i", 0.0967, 0.2095, 0.921], ["N", "2i", 0.0023, 0.3982, 0.6373], ["N", "2i", 0.1868, 0.9537, 0.2075], ["N", "2i", 0.2233, 0.8064, 0.884], ["H", "2i", 0.0267, 0.366, 0.2301], ["H", "2i", 0.0362, 0.2739, 0.8173], ["H", "2i", 0.0296, 0.1822, 0.4793], ["H", "2i", 0.3191, 0.314, 0.8929], ["H", "2i", 0.3664, 0.1345, 0.0369], ["H", "2i", 0.3701, 0.0851, 0.824], ["S", "2i", 0.4175, 0.8179, 0.4919], ["S", "2i", 0.4465, 0.4784, 0.2166]], "relaxed_in": "r²SCAN+rVV10", "starting_structure": "a measured one from the Crystallography Open Database"}, "ground_state": {"method": "r²SCAN+rVV10", "program": "dft", "energy_above_hull_meV_per_atom": 281, "band_gap_eV": 0.29, "magnetic_order": "antiferromagnetic"}, "notes_on_the_results": {"notes": ["The remaining notes are on the crystal's structure and ground state.", "Its volume ends 5% smaller than in the measured structure from which it began. The calculation leaves out thermal and zero-point expansion."]}, "run_times": {"this_property": ["HSE06 single point with band energies (72 atoms, 8 k-points, bands at 5 k-points, spin-polarised): 2.6 min on 32 vCPUs (AMD EPYC)."]}}